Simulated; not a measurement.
{"series": "Ions by the loss of CO from M(CO)4(py), in the gas", "what_changes": "the central atom, M", "about": "These values are gathered from the members' own records, and the series may have further members that aren't given here. A pair of members is compared in the methods that have both. The methods disagree on it if two put it in opposite orders, each by more than any stated margin, and it's otherwise too close to tell if one is within that margin. Signs are counted likewise. A percentage is null where the mean size is within the margin. Agreement between methods doesn't show that they're right.", "quantities": [{"quantity": "the threshold at 0 K of dissociative ionisation, in eV", "methods_and_checks": ["A threshold is the least energy that an electron has to bring for the parts at rest, with no barrier or resonance calculated, and a negative one means that the step gives out energy. Single points in PySCF, in a triple-zeta basis with diffuse functions (quadruple zeta for CCSD(T)), on ωB97X-D3(BJ) structures, with a shared spin–orbit shift and, unless the value is vertical, zero-point energy. A member may never have been made. Each ion has the lowest form that any start reached. Other isomers weren't searched for, and may lie lower. The check that follows covers only the members that are marked as within it. On 16 measured thresholds of dissociative ionisation (of halomethanes, three hydrides and three carbonyls), ωB97M-V is off by a mean of 0.25 eV (2.1%), which passes the limit of 3% that was set beforehand, as do its trends."], "members": [{"member": "e⁻ + Mo(CO)4(py) → Mo(CO)3(py)⁺ + CO + 2 e⁻", "note": "ωB97M-V lies 0.54 eV outside the other functionals' range for this value, so the main value is unsure. In smaller compounds of transition metals where it did so, CCSD(T) usually lay towards the others.", "ωB97M-V": 7.99, "PBE0-D3(BJ)": 8.53, "r²SCAN-D4": 8.72, "B2GP-PLYP-D3(BJ)": 8.68}, {"member": "e⁻ + W(CO)4(py) → W(CO)3(py)⁺ + CO + 2 e⁻", "note": "ωB97M-V lies 0.54 eV outside the other functionals' range for this value, so the main value is unsure. In smaller compounds of transition metals where it did so, CCSD(T) usually lay towards the others.", "ωB97M-V": 8.27, "PBE0-D3(BJ)": 8.81, "r²SCAN-D4": 8.98, "B2GP-PLYP-D3(BJ)": 8.88}, {"member": "e⁻ + Ru(CO)4(py) → Ru(CO)3(py)⁺ + CO + 2 e⁻", "note": "ωB97M-V lies 0.42 eV outside the other functionals' range for this value, so the main value is unsure. In smaller compounds of transition metals where it did so, CCSD(T) usually lay towards the others.", "ωB97M-V": 7.26, "PBE0-D3(BJ)": 7.68, "r²SCAN-D4": 7.98, "B2GP-PLYP-D3(BJ)": 7.99}], "agreement": {"margin": 0.05, "all methods": {"on_each_member's_sign": {"agree": 3, "disagree": 0}, "on_each_pair's_order": {"agree": 3, "disagree": 0}}, "PBE0-D3(BJ) against ωB97M-V": {"on_each_member's_sign": {"agree": 3, "disagree": 0}, "on_each_pair's_order": {"agree": 3, "disagree": 0}, "mean_difference": 0.5, "mean_absolute_difference_as_percent_of_the_mean_size": 6.4, "mean_absolute_difference_in_changes_between_members_as_percent_of_their_mean_size": 11.9}, "r²SCAN-D4 against ωB97M-V": {"on_each_member's_sign": {"agree": 3, "disagree": 0}, "on_each_pair's_order": {"agree": 3, "disagree": 0}, "mean_difference": 0.72, "mean_absolute_difference_as_percent_of_the_mean_size": 9.2, "mean_absolute_difference_in_changes_between_members_as_percent_of_their_mean_size": 2.0}, "B2GP-PLYP-D3(BJ) against ωB97M-V": {"on_each_member's_sign": {"agree": 3, "disagree": 0}, "on_each_pair's_order": {"agree": 3, "disagree": 0}, "mean_difference": 0.677, "mean_absolute_difference_as_percent_of_the_mean_size": 8.6, "mean_absolute_difference_in_changes_between_members_as_percent_of_their_mean_size": 11.9}}}, {"quantity": "the threshold at 0 K of dissociative attachment, with the electron on what remains, in eV", "methods_and_checks": ["A threshold is the least energy that an electron has to bring for the parts at rest, with no barrier or resonance calculated, and a negative one means that the step gives out energy. Single points in PySCF, in a triple-zeta basis with diffuse functions (quadruple zeta for CCSD(T)), on ωB97X-D3(BJ) structures, with a shared spin–orbit shift and, unless the value is vertical, zero-point energy. A member may never have been made. Each ion has the lowest form that any start reached. Other isomers weren't searched for, and may lie lower. Thresholds of attachment aren't checked against measurements."], "members": [{"member": "e⁻ + Mo(CO)4(py) → Mo(CO)3(py)⁻ + CO", "ωB97M-V": 0.12, "PBE0-D3(BJ)": 0.17, "r²SCAN-D4": 0.12, "B2GP-PLYP-D3(BJ)": 0.27}, {"member": "e⁻ + W(CO)4(py) → W(CO)3(py)⁻ + CO", "ωB97M-V": 0.02, "PBE0-D3(BJ)": 0.12, "r²SCAN-D4": 0.11, "B2GP-PLYP-D3(BJ)": 0.24}, {"member": "e⁻ + Ru(CO)4(py) → Ru(CO)3(py)⁻ + CO", "ωB97M-V": 0.25, "PBE0-D3(BJ)": 0.13, "r²SCAN-D4": 0.02, "B2GP-PLYP-D3(BJ)": 0.2}], "agreement": {"margin": 0.05, "all methods": {"on_each_member's_sign": {"agree": 1, "disagree": 0, "too_close_to_tell": 2}, "on_each_pair's_order": {"agree": 0, "disagree": 2, "too_close_to_tell": 1}}, "PBE0-D3(BJ) against ωB97M-V": {"on_each_member's_sign": {"agree": 2, "disagree": 0, "too_close_to_tell": 1}, "on_each_pair's_order": {"agree": 0, "disagree": 0, "too_close_to_tell": 3}, "mean_difference": 0.01, "mean_absolute_difference_as_percent_of_the_mean_size": 69.2, "mean_absolute_difference_in_changes_between_members_as_percent_of_their_mean_size": 95.7}, "r²SCAN-D4 against ωB97M-V": {"on_each_member's_sign": {"agree": 1, "disagree": 0, "too_close_to_tell": 2}, "on_each_pair's_order": {"agree": 0, "disagree": 2, "too_close_to_tell": 1}, "mean_difference": -0.0467, "mean_absolute_difference_as_percent_of_the_mean_size": 82.1, "mean_absolute_difference_in_changes_between_members_as_percent_of_their_mean_size": 139.1}, "B2GP-PLYP-D3(BJ) against ωB97M-V": {"on_each_member's_sign": {"agree": 2, "disagree": 0, "too_close_to_tell": 1}, "on_each_pair's_order": {"agree": 0, "disagree": 1, "too_close_to_tell": 2}, "mean_difference": 0.107, "mean_absolute_difference_as_percent_of_the_mean_size": 107.7, "mean_absolute_difference_in_changes_between_members_as_percent_of_their_mean_size": 117.4}}}]}